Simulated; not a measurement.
{"formula": "Na5CrBr8", "space_group": "Cmmm", "property": "electric field gradients and quadrupole couplings", "method": {"name": "r²SCAN+U+rVV10 (U = 1 eV on Cr)", "program": "dft", "known_error": "In our tests on 74 crystals, none a known magnet or with a U, 83 quadrupole couplings lay typically 10% from the measured ones, but small ones can be far off, and in four salts with nearly degenerate d orbitals Fe's Mössbauer splittings were mostly 1.6 to 3 times too large."}, "notes": ["The gradients are for atoms at rest. Vzz is the tensor's principal value of largest size. A coupling is the size of eQVzz/h, for the isotope's tabulated quadrupole moment Q (Stone, IAEA, INDC(NDS)-0833, 2021). A site's number counts its element's sites in the structure's order.", "The gradients are those of the magnetic state, whose order, uneven filling of the orbitals or slight distortion can give a site a gradient or an asymmetry that the structure's symmetry forbids. Where it makes a site's atoms differ, the largest is given. An NQR line leaves out the hyperfine field of that order, which would split it.", "The remaining notes are on the crystal's structure and ground state.", "In our tests on five chlorides and bromides, the gap in r²SCAN with a U was up to 1.5 eV too narrow.", "r²SCAN+U+rVV10 can choose the wrong magnetic order, or give one to a crystal that really has none."], "caution": "Some of these results are doubtful; see the notes after them.", "structure": {"cell": {"a": 8.196, "b": 11.502, "c": 8.264}, "sites": [["Na", "2a", 0, 0, 0], ["Na", "8m", 0.25, 0.25, 0.2424], ["Cr", "2d", 0, 0, 0.5], ["Br", "4i", 0, 0.2552, 0], ["Br", "4j", 0, 0.2218, 0.5], ["Br", "8o", 0.2216, 0, 0.2854]], "relaxed_in": "r²SCAN+U+rVV10 (U = 1 eV on Cr)", "starting_structure": "a calculated one, made by putting other elements into a structure from the Materials Project or the Crystallography Open Database and relaxing it with the learned potential PET-OMat"}, "values": {"sites": {"Na1": {"Vzz_1e21_V_per_m2": 0.5, "asymmetry": 0.31, "isotope": "23Na", "quadrupole_coupling_size_MHz": 1.25, "highest_NQR_line_MHz": 0.635}, "Na2": {"Vzz_1e21_V_per_m2": 0.121, "asymmetry": 0.82, "isotope": "23Na", "quadrupole_coupling_size_MHz": 0.305, "highest_NQR_line_MHz": 0.169}, "Cr": {"Vzz_1e21_V_per_m2": 1.09, "asymmetry": 0.06, "isotope": "53Cr", "quadrupole_coupling_size_MHz": 3.95, "highest_NQR_line_MHz": 1.97}, "Br1": {"Vzz_1e21_V_per_m2": -2.83, "asymmetry": 0.14, "Vzz_axis": "along b (towards a neighbouring Na)", "isotope": "79Br", "quadrupole_coupling_size_MHz": 21.1, "highest_NQR_line_MHz": 10.6}, "Br2": {"Vzz_1e21_V_per_m2": 21.3, "asymmetry": 0.01, "Vzz_axis": "along b (towards a neighbouring Cr)", "isotope": "79Br", "quadrupole_coupling_size_MHz": 159, "highest_NQR_line_MHz": 79.7}, "Br3": {"Vzz_1e21_V_per_m2": 24.0, "asymmetry": 0.24, "Vzz_axis": "towards a neighbouring Cr", "isotope": "79Br", "quadrupole_coupling_size_MHz": 179, "highest_NQR_line_MHz": 90.4}}}, "ground_state": {"method": "r²SCAN+U+rVV10", "program": "dft", "energy_above_hull_meV_per_atom": 21, "magnetic_order": "ferromagnetic", "kind_of_order_is_decided_in_this_method": false}, "notes_on_the_results": {"notes": ["By Löwdin's projections, Br1's p orbital along the axis of Vzz holds 1.94 electrons, and the two across it 1.91 each on average; Br2's p orbital along the axis of Vzz holds 1.72 electrons, and the two across it 1.92 each on average; Br3's p orbital along the axis of Vzz holds 1.70 electrons, and the two across it 1.92 each on average. These counts move charge from anions to cations, so they compare only between sites with like neighbours, and to about 0.03 electron. In our tests such counts followed large changes of a gradient, but not always those of about 10%.", "Where the asymmetry is near 1, Vzz's sign and axis say little.", "The remaining notes are on the crystal's structure and ground state.", "The magnetic order is undecided, since the lowest states are too close to rank with confidence. The spins lie 7.1 Å or more apart and hardly couple, so they would be paramagnetic at all but the lowest temperatures."]}, "run_times": {"this_property": ["r²SCAN+U+rVV10 single point with electric field gradients (14 atoms, 128 k-points, spin-polarised): 28 s on 16 vCPUs (Intel Xeon).", "r²SCAN+U+rVV10 single point (14 atoms, 128 k-points, spin-polarised): 15 s on 16 vCPUs (AMD EPYC).", "Together these used 11 vCPU-minutes."]}}